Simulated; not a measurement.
{"formula": "Tl2AsHS4", "space_group": "P1", "property": "electric field gradients and quadrupole couplings", "method": {"name": "r²SCAN+rVV10", "program": "dft", "known_error": "In our tests on 74 crystals, 83 quadrupole couplings of various elements lay typically 10% from the measured ones, and within 25% four times in five, though small ones can be far off."}, "notes": ["The gradients are for atoms at rest. Vzz is the tensor's principal value of largest size. A coupling is the size of eQVzz/h, for the isotope's tabulated quadrupole moment Q (Stone, IAEA, INDC(NDS)-0833, 2021). A site's number counts its element's sites in the structure's order.", "Spin–orbit coupling is left out, which can move the gradients at and beside Tl. In our tests it moved some heavy elements' by next to nothing, and Bi's in Bi₂Se₃ by over half.", "We haven't compared a gradient at Tl1 and Tl2 with measurement, so the known error doesn't cover it.", "Our tests had no ²H.", "The remaining notes are on the crystal's structure and ground state.", "The gap in r²SCAN+rVV10 is typically 20 to 30% too narrow, by our tests.", "With spin–orbit coupling a gap in r²SCAN+rVV10 is usually too narrow, so it needn't be nearer the real one than the gap without."], "structure": {"cell": {"a": 6.226, "b": 6.361, "c": 6.361, "alpha": 103.77, "beta": 117.14, "gamma": 107.57}, "sites": [["Tl", "1a", 0, 0, 0], ["Tl", "1a", 0.5189, 0.189, 0.6918], ["As", "1a", 0.9898, 0.4752, 0.5166], ["H", "1a", 0.6056, 0.6307, 0.2898], ["S", "1a", 0.0953, 0.5349, 0.9073], ["S", "1a", 0.3485, 0.5533, 0.5115], ["S", "1a", 0.6357, 0.1223, 0.226], ["S", "1a", 0.8788, 0.7614, 0.4046]], "relaxed_in": "r²SCAN+rVV10", "starting_structure": "a calculated one from the Alexandria database"}, "values": {"sites": {"Tl1": {"Vzz_1e21_V_per_m2": -8.63, "asymmetry": 0.79}, "Tl2": {"Vzz_1e21_V_per_m2": 12.6, "asymmetry": 0.6}, "As": {"Vzz_1e21_V_per_m2": 7.58, "asymmetry": 0.16, "Vzz_axis": "towards a neighbouring S", "isotope": "75As", "quadrupole_coupling_size_MHz": 57.0, "highest_NQR_line_MHz": 28.6}, "H": {"Vzz_1e21_V_per_m2": 1.94, "asymmetry": 0.11, "isotope": "2H", "quadrupole_coupling_size_MHz": 0.134, "highest_NQR_line_MHz": 0.104}, "S1": {"Vzz_1e21_V_per_m2": 20.6, "asymmetry": 0.03, "isotope": "33S", "quadrupole_coupling_size_MHz": 34.5, "highest_NQR_line_MHz": 17.3}, "S2": {"Vzz_1e21_V_per_m2": 20.6, "asymmetry": 0.15, "isotope": "33S", "quadrupole_coupling_size_MHz": 34.6, "highest_NQR_line_MHz": 17.4}, "S3": {"Vzz_1e21_V_per_m2": 20.9, "asymmetry": 0.11, "isotope": "33S", "quadrupole_coupling_size_MHz": 35.1, "highest_NQR_line_MHz": 17.6}, "S4": {"Vzz_1e21_V_per_m2": -19.2, "asymmetry": 0.63, "isotope": "33S", "quadrupole_coupling_size_MHz": 32.2, "highest_NQR_line_MHz": 17.1}}}, "ground_state": {"method": "r²SCAN+rVV10", "program": "dft", "energy_above_hull_meV_per_atom": 44, "magnetic_order": "none"}, "notes_on_the_results": {"notes": ["By Löwdin's projections, As's p orbital along the axis of Vzz holds 0.91 electrons, and the two across it 0.92 each on average. These counts move charge from anions to cations, so they compare only between sites with like neighbours, and to about 0.03 electron. In our tests an imbalance of under 0.2 electron followed the gradient poorly."]}, "run_times": {"this_property": ["r²SCAN+rVV10 single point with electric field gradients (8 atoms, 6×6×6 k-mesh): 17 s on 16 vCPUs (Intel Xeon).", "r²SCAN+rVV10 single point (8 atoms, 6×6×6 k-mesh): 18 s on 16 vCPUs (Intel Xeon).", "Together these used 9.3 vCPU-minutes."]}}